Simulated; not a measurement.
{"formula": "GaAmTeO6", "space_group": "P-31c", "property": "refractive index and optical absorption", "method": {"name": "r²SCAN by independent particles, moved to HSE06's gap, without excitons, local fields, phonons or spin–orbit coupling", "program": "dft", "known_error": "We have no test on magnets, and in our tests on 54 other crystals with direct gaps over 1.2 eV, it missed the refractive index measured below the gap by 3% on average."}, "notes": ["Spin–orbit coupling, which is left out, splits a partly filled f shell, and may change the gap and this spectrum markedly.", "The onsets share the error of HSE06's gap. We have no test on such magnets, and in our tests on four magnetic dioxides of actinides HSE06 missed the measured gap by 0.3 eV on average.", "Coordinates of k are in the reciprocal axes of the conventional cell.", "The remaining notes are on the crystal's structure and ground state.", "Nearly all the compounds of Am from which the hull is built are copies of like elements' compounds, so a missing competing phase is likelier than usual.", "A partly filled 5f shell has several states in r²SCAN, and a calculation can end in one that is up to 0.1 eV per atom above the lowest, with another gap and another ranking of the magnetic orders. In our tests against measurement, r²SCAN bound trivalent americium too weakly, by about 0.8 eV for each Am atom, and tetravalent by 0.4. So it can make americium divalent where it really isn't.", "The ground state's moments on americium are the spins alone, without the orbital moments that spin–orbit coupling brings. In trivalent americium, the usual kind, the orbital moment cancels the spin, so americium may really have no moment.", "r²SCAN puts the filled 5f levels of americium too high and the empty ones too low, so the real gap may be much wider than r²SCAN's, as it was by 1.5 to 2 eV in our tests of three dioxides.", "With spin–orbit coupling a gap in r²SCAN is usually too narrow, so it needn't be nearer the real one than the gap without.", "r²SCAN can choose the wrong magnetic order, or give one to a crystal that really has none."], "caution": "Some of these results are doubtful; see the notes after them.", "values": {"refractive_index_at_long_wavelengths": 1.88, "electronic_permittivity": 3.54, "refractive_index_at_589_nm": 1.92, "refractive_index_at_589_nm_by_polarisation": {"across c": 1.91, "along c": 1.93}, "birefringence_at_long_wavelengths": 0.009, "birefringence_at_589_nm": 0.019, "abbe_number": 27, "onset_of_direct_absorption_at_1_per_μm_eV": 3.29, "onset_above_band_gap_eV": 0.08, "onset_of_direct_absorption_at_10_per_μm_eV": 3.35, "direct_absorption_at_589_nm_per_μm": 0, "efficiency_of_an_ideal_solar_cell_0.5_μm_thick_by_direct_absorption_percent": 1.8}, "structure": {"cell": {"a": 5.135, "c": 10.201}, "sites": [["Ga", "2c", "1/3", "2/3", 0.25], ["Am", "2b", 0, 0, 0], ["Te", "2d", "2/3", "1/3", 0.25], ["O", "12i", 0.008, 0.3724, 0.6438]], "relaxed_in": "r²SCAN", "starting_structure": "a guess, made by putting other elements into another crystal's structure, with its cell estimated from like compounds, by learned potentials and a fit to DFT's volumes"}, "ground_state": {"method": "r²SCAN", "program": "dft", "energy_above_hull_meV_per_atom": 0, "magnetic_order": "ferromagnetic", "kind_of_order_is_decided_in_this_method": false}, "notes_on_the_results": {"notes": ["Every transition is moved up by 2.62 eV, which makes the least direct gap 3.27 eV, as in HSE06. The band gap in HSE06 is 3.21 eV, and without phonons nothing is absorbed between the two.", "The transition across r²SCAN's least direct gap, at a point near k = (0.41, 0.19, 0.25), is forbidden or nearly so: its Kane energy 2|p|²/m is under 0.01 eV. No transition at that point up to 3.0 eV higher has a mean Kane energy of 1 eV. But absorption is strong just above that gap, so the transition across the least direct gap doesn't describe the edge.", "The polarisations' onsets lie close together: their spread, from where one reaches 1 per μm to where all do, is 0.01 eV.", "Up to 10 eV, the mean ε₂, smoothed by 0.1 eV, has peaks of 1.2 at 3.4 eV, 0.36 at 4.1 eV, 0.77 at 5.6 eV and 3.0 at 8.3 eV.", "The shift exceeds the gap that it corrects, so the strength of the absorption near the edge is uncertain. Where that absorption is strong, the index is uncertain too, even at long wavelengths. In a magnet one shift for all transitions is crude, and those within an ion's own shell, which colour many such crystals, are missing. Its magnetic order, with its orbitals, has less symmetry than the given structure, and so adds to any difference between polarisations. Domains, or warmth, would average that part out. With Am, spin–orbit coupling could lower the edge by anything from almost nothing to about 1.2 eV, and no value from this spectrum is corrected for that. If p, d or f levels of Am and Te form a band edge, spin–orbit coupling mixes them, which can brighten a weak or forbidden transition, though not one that parity forbids. r²SCAN misplaces the f levels of Am, so the transitions from or to them are unreliable.", "The order of its spins splits polarisations that the given structure makes alike, so the spread of the onsets is unsure, and the birefringence may owe something to that order.", "The remaining notes are on the crystal's structure and ground state.", "The magnetic order is undecided, since the lowest states are too close to rank with confidence.", "A distortion to a lower symmetry strains the crystal by up to 1.0% and shifts atoms by up to 0.02 Å, which is averaged out in the structure that is given."]}, "run_times": {"this_property": ["HSE06 single point with band energies, 2 runs (18 atoms, 30 k-points, bands at 10 k-points, spin-polarised): 4.2 to 7.4 min each on 16 vCPUs.", "PBEsol+U single point, 2 runs (18 atoms, 12 k-points, spin-polarised): 16 to 35 s each on 4 vCPUs (Intel Xeon).", "PBEsol+U search for the lowest filling of the orbitals (18 atoms, 12 k-points, spin-polarised, light settings): 99 s on 4 vCPUs (Intel Xeon).", "r²SCAN single point with independent-particle optics, 2 runs (18 atoms, 180 k-points, spin-polarised): 1.7 min (1 k-point for the optics, 48 empty bands) and 6.0 min (76 empty bands, k·p interpolation between the k-points) on 16 vCPUs.", "Together these used 5.3 vCPU-hours."]}}